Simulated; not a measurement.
{"formula": "La2Ir4PdGe3", "space_group": "P-4m2", "property": "plasma frequency and Fermi velocity", "method": {"name": "r²SCAN", "program": "The DFT code and BoltzTraP2 26.3.1", "known_error": "In our tests on 28 metals, its plasma frequencies missed the measured ones by 13% in the median and were mostly too high, most of all in the magnets Fe and FeSn, at 1.7 and 2.6 times the measured."}, "notes": ["BoltzTraP2 interpolated the bands from 276 irreducible k-points. The sums over the Fermi surface are at 300 K, without spin–orbit coupling. The plasma frequency is Drude's, unscreened. All electrons are taken to have one mean free path λ, which isn't calculated. Correlations that make electrons heavier are left out."], "values": {"plasma_frequency_eV": 2.82, "rms_fermi_velocity_1e5_m_per_s": 3.7, "resistivity_times_mean_free_path_1e-16_ohm_m2": 23.6, "lowest_plasma_frequency_eV": 1.61, "highest_plasma_frequency_eV": 3.26, "resistivity_times_mean_free_path_along_best_axis_1e-16_ohm_m2": 17.9, "resistivity_times_mean_free_path_along_worst_axis_1e-16_ohm_m2": 64.7}, "structure": {"cell": {"a": 4.211, "c": 10.601}, "sites": [["La", "2g", 0, 0.5, 0.2542], ["Ir", "1a", 0, 0, 0], ["Ir", "1b", 0.5, 0.5, 0], ["Ir", "2g", 0, 0.5, 0.6456], ["Pd", "1c", 0.5, 0.5, 0.5], ["Ge", "1d", 0, 0, 0.5], ["Ge", "2g", 0, 0.5, 0.8754]], "relaxed_in": "r²SCAN", "starting_structure": "a calculated one from the Alexandria database"}, "ground_state": {"method": "r²SCAN", "program": "dft", "energy_above_hull_meV_per_atom": 54, "magnetic_order": "none"}, "notes_on_the_results": {"notes": ["The plasma frequency is 3.26 eV in the ab plane and 1.61 along c, with a root mean square of 2.82. On their own k-mesh, these sums have 0.42 states per eV and atom at the Fermi level.", "The resistivity times λ is 17.9 × 10⁻¹⁶ Ω m² in the ab plane and 64.7 along c, with a harmonic mean of 23.6."]}, "run_times": {"this_property": ["r²SCAN single point with band energies (10 atoms, 256 k-points, bands at 50 k-points): 43 s on 4 vCPUs (AMD EPYC).", "r²SCAN single point with band energies, 4 runs (10 atoms, 256 k-points): from 18 s (bands at 126 k-points) to 36 s (bands at 320 k-points) on 16 vCPUs (AMD EPYC), summing to 1.8 min.", "BoltzTraP2, band interpolation and Boltzmann transport, 3 runs (10 atoms, 7 bands): from 3 s (50 irreducible k-points) to 4 s (276 irreducible k-points) on 4 vCPUs (AMD EPYC), summing to 10 s.", "Together these used 32 vCPU-minutes."]}}